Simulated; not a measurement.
{"formula": "K2PdCl4F2", "space_group": "I4/mmm", "property": "band gap", "method": {"name": "HSE06, without phonons or spin–orbit coupling, but for the values that name the coupling", "program": "dft", "known_error": "We have no test on such crystals, and in our tests on nine compounds of Pd, Pt or Ir without moments, none an oxide, fluoride or chloride, HSE06 missed the measured gap by 0.3 eV on average, either way."}, "notes": ["Coordinates of k are in the reciprocal axes of the conventional cell."], "structure": {"cell": {"a": 6.748, "c": 9.105}, "sites": [["K", "4d", 0, 0.5, 0.25], ["Pd", "2a", 0, 0, 0], ["Cl", "8h", 0.2425, 0.2425, 0], ["F", "4e", 0, 0, 0.2127]], "relaxed_in": "r²SCAN", "starting_structure": "a calculated one from the Alexandria database"}, "values": {"band_gap_eV": 2.34, "gap_type": "indirect", "valence_top_at": "Γ", "conduction_bottom_at": "zone-boundary point k = (0.5, 0.5, 0)", "least_direct_gap_eV": 2.89, "least_direct_gap_at": "zone-boundary point k = (0.5, 0.5, 0)", "band_gap_with_spin_orbit_eV": 2.34}, "ground_state": {"method": "r²SCAN", "program": "dft", "energy_above_hull_meV_per_atom": 38, "band_gap_eV": 1.43, "magnetic_order": "none"}, "notes_on_the_results": {"notes": ["Spin–orbit coupling doesn't change the gap in r²SCAN on this structure, and so is taken not to change HSE06's."]}, "run_times": {"this_property": ["HSE06 single point with band energies (9 atoms, 75 k-points, bands at 4 k-points): 15 s on 16 vCPUs (Intel Xeon).", "r²SCAN+SOC single point with band energies (9 atoms, 75 k-points, with a search for the band edges over many further k-points): 9 s on 16 vCPUs (Intel Xeon).", "Together these used 6.4 vCPU-minutes.", "Of these, the runs added for a study of the band edges with spin–orbit coupling (methods run: r²SCAN+SOC) used 2.4 vCPU-minutes.", "A calculation may also rest on runs that weren't added for it."]}}